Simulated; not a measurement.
{"formula": "Hg3CdS4", "space_group": "I-42m", "property": "point defect", "of": {"defect": "F on S's site"}, "method": {"name": "HSE06 supercell at one k-point, with the atoms held where r²SCAN+rVV10 left them after a search in PBEsol, and corrected for its size", "program": "VASP 6.6.1, with our DFT code for the band gap and the permittivities, and pydefect 0.10.1 for the correction", "known_error": "Twenty donors' levels were 0.13 eV from measured ones on average, but the eight deeper than 0.1 eV were 0.3 off and the worst 1.2."}, "notes": ["A shallow level's depth isn't the hybrid's own, since the model takes its mass and permittivity from the study in r²SCAN.", "The remaining notes are on the crystal's structure and ground state.", "The ground state's two gaps alone don't show whether spin–orbit coupling has inverted the bands."], "caution": "Some of these results are doubtful; see the notes after them.", "structure": {"cell": {"a": 5.883, "c": 11.767}, "sites": [["Hg", "2a", 0, 0, 0], ["Hg", "4d", 0, 0.5, 0.25], ["Cd", "2b", 0, 0, 0.5], ["S", "8i", 0.2484, 0.2484, 0.3758]], "relaxed_in": "r²SCAN+rVV10", "starting_structure": "a calculated one from the Alexandria database"}, "values": {"host_band_gap_eV": 0.82, "stable_charges": [1, 0], "transition_levels": [{"charges": "+1/0", "above_valence_band_eV": 0.82, "below_conduction_band_eV": 0.0, "kind": "shallow donor"}]}, "ground_state": {"method": "r²SCAN+rVV10", "program": "our DFT code", "energy_above_hull_meV_per_atom": 35, "magnetic_order": "none"}, "notes_on_the_results": {"notes": ["Charges from +1 to −1 were calculated, in a supercell of 48 atoms whose images lie 11.0 Å apart. There, at one mean-value k-point, away from Γ, VASP relaxed ten defect structures with PBEsol, and then, with r²SCAN+rVV10, the best at each charge that the defect held. A relaxation stops, often at its first step in the second functional, once it is predicted to gain under 4 meV more in the first or 8 meV in the second, and that gain is counted. One that runs out of steps may have up to 50 meV left. The size correction (after Kumagai and Oba) uses a static permittivity of 18.3 to 18.4 by axis, from our DFT code's perturbation theory with r²SCAN. That functional gives this crystal a direct gap of only 0.24 eV, so the permittivity is a rough one, from a coarse k-mesh that avoids the points of high symmetry.", "VASP then ran HSE06 on two of the defect's structures and on the perfect cell, with the atoms held. Those are the states that were stable in r²SCAN or might become so, and the hybrid hasn't tested any other charge. The valence-band top is the perfect cell's highest level, moved by r²SCAN's step from its k-point to the true top, and the gap of 0.8 eV is HSE06's by our DFT code. These values leave out spin–orbit coupling, which narrows the ground state's gap by 0.05 eV.", "As the Fermi level rises through the gap, the defect's charge goes from +1 to 0. (+1/0) is shallow: no deeper state of its electron was found, and a hydrogen-like model with a calculated band mass of 0.071 free-electron masses binds it by under 0.01 eV. No negative state was found to be stable in the gap.", "Counting from the valence-band top, the study from r²SCAN+rVV10's energies, in the same gap, has (+1/0) shallow, under 0.01 eV from the conduction-band bottom by a hydrogen-like model.", "At a charge of +1, it has 1 Cd at 2.16 Å, where S had 1 Cd at 2.53 Å and 3 Hg at 2.55 Å (of which 3 Hg are now 2.78 to 3.00 Å away).", "In HSE06 some of the charge is in a band at a charge of 0, so that state is left out.", "These further numbers aren't settled. A state at a charge of 0 isn't counted, since some of the charge is in a band. If it is counted, then by HSE06's own states, at +1 and 0, (+1/0) lies 1.11 eV inside the conduction band. The energy of so spread an electron depends on the cell. At its one k-point, the perfect crystal's lowest empty level lies 1.40 eV above the conduction-band bottom, and the electron gains up to 0.11 eV by exchange with itself.", "With so narrow a gap in r²SCAN the bands are far from parabolic, so the band mass is rough, and so is a shallow level's depth. Only the nearest neighbours are listed, so longer bonds may be left out.", "The remaining notes are on the crystal's structure and ground state.", "In r²SCAN+rVV10, a gap as narrow as this crystal's is often half the real one, or less."]}, "run_times": {"this_property": ["Our DFT code, r²SCAN single point, 2 runs (8 atoms): 7 s (200 k-points) and 10 s (75 k-points) on 4 vCPUs.", "Our DFT code, r²SCAN single point with band energies, 3 runs (8 atoms): from 7 s (147 k-points, bands at 3 k-points) to 22 s (147 k-points, bands at 70 k-points) on 4 vCPUs, summing to 37 s.", "Our DFT code, HSE06 single point (8 atoms, 75 k-points): 35 s on 16 vCPUs (AMD EPYC).", "Our DFT code, HSE06 single point with band energies (8 atoms, 75 k-points, bands at 3 k-points): 58 s on 16 vCPUs (AMD EPYC).", "Our DFT code, r²SCAN DFPT permittivity and Born charges with their ground state (8 atoms, 75 k-points): 9.1 min on 4 vCPUs (AMD EPYC).", "Our DFT code, r²SCAN DFPT Γ-point phonons with their ground state (8 atoms, 75 k-points): 7.1 min on 16 vCPUs (AMD EPYC).", "pydefect, finite-size charge corrections, 10 runs: 2 to 3 s each on 4 vCPUs, summing to 22 s.", "Its runs, timed or not, include those on the perfect crystal, and the semilocal search for the defect's structures."]}}